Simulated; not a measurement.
{"fragment": "CoH(PF3)", "formula": "CoPHF3", "face": "CoSi(100)", "about": "Part of a network of reactions for the thermal atomic layer deposition of CoSi on itself. The slab was cut from the crystal at rev-vdW-DF2's lattice (a = 4.419 Å), and is 7.5 Å thick, with its lowest 50% of atoms held and Co and Si outermost. In rev-vdW-DF2 it had the lowest surface energy, by only 1 to 3%, of 29 endings of 6 low-index faces that aren't polar, each in its smallest cell, at chemical potentials midway between those of the film's equilibria with its two neighbouring solids. In rev-vdW-DF2's tests of this slab with Cl, CO and an adatom, a finer k-mesh than the energies' moved an energy of adsorption by up to 0.008 eV (0.5%), a wider cell (where the site was the same) by 0.005 eV (0.3%), and more held layers by 0.01 eV (0.7%), where the percentages are of those energies' mean size. The clean slab has no moment in rev-vdW-DF2, but r²SCAN+rVV10 has a magnetic state that is 20 meV an atom lower, which isn't used.", "method": "Plane-wave PAW DFT. rev-vdW-DF2 made the structures and vibrations, from starts that learned potentials proposed, and r²SCAN+rVV10, optB88-vdW and RPBE are single points on those structures. optB88-vdW is close kin to rev-vdW-DF2, so their agreement shows little, and RPBE has no dispersion, so it binds large fragments too weakly. A star marks what is adsorbed. Each fragment is alone in its cell on a clean face, where a film that grows is crowded and rough. Energies are electronic, with no zero-point energy unless they say so. The slab is Co48Si48, with its lowest 48 atoms held, in a cell of 1.17 nm² by 25 Å, with a dipole correction. Its k-mesh is 2×2 shifted for structures and 3×3 for energies, which are extrapolated from a Gaussian smearing of 0.2 eV. Each energy had a search for lower electronic states. rev-vdW-DF2's also tested for a magnet, and the other methods have spin only where it found one. Free molecules and solids were relaxed in rev-vdW-DF2 too, in cells and meshes of their own, and each method has one cutoff for them and the slab. Atoms count as bonded within 1.22 times the sum of their covalent radii plus 0.1 Å, and hollows of different stacking aren't told apart. Wavenumbers are with the slab held still, so by the reduced mass the stretch of a bond to one of its atoms is too low, by up to about half where that atom is much the lighter.", "search": "The learned potential PET-MAD relaxed 112 starts, which were made by docking it at random sites. It then tried 96 changes to the lowest. Another learned potential relaxed 144 more starts. DFT relaxed 5 of the proposed structures.", "known_errors": ["Against 9 binding energies of H, O and small molecules on Ru, Rh and Ir, derived from measurements, the mean absolute error was 0.33 eV (29% of the mean size) in rev-vdW-DF2, 0.49 (43%) in r²SCAN+rVV10, 0.33 (29%) in optB88-vdW and 0.29 (25%) in RPBE. In rev-vdW-DF2, all of them were too strong. RPBE's error is mostly that of NH₃ and two alkanes, which it binds too weakly or not at all. In rev-vdW-DF2, 7 differences between them of over 0.2 eV (0.61 on average) were 25% off, and 100% had the right sign. So rev-vdW-DF2 missed our pass mark (0.2 eV and 25%, with differences under 50% off and 85% right in sign). Trends between faces are barely tested. No measured case had a halogen, a precursor or a large ligand, or was on Mo or a compound.", "In all 26 whole reactions that were checked against tabulated enthalpies (of metal halides, carbonyls and RuO₄), all four methods put the way from the gaseous precursor to the film too far uphill, by a mean 1.6 to 1.9 eV a molecule (47% to 57% of the mean size). Their spread doesn't show this error, and how it's shared among the steps is unknown.", "A random 75 early fragments were searched again, about three times as hard and from another seed. In rev-vdW-DF2 that found a state over 0.1 eV lower (3% of a mean formation energy) in 6 of them, by at most 0.8 eV. The larger ones among them had had about 50 to 65 starts on PET-MAD, where later ones have 112."], "first_starts_that_became_something_else_on_PET-MAD": {"CoH(PF2)* + F*": 12, "CoH(PF2)F*": 7, "CoH(PF)* + 2 F*": 1}, "formation_energy_eV": {"reaction": "Co(solid) + 3 HF(g) + PH3(g) → CoH(PF3)* + 2.5 H2(g)", "rev-vdW-DF2": -2.81, "r²SCAN+rVV10": -2.95, "optB88-vdW": -2.95, "RPBE": -1.85, "range": "1.10 eV, 42% of their mean size (0.14 eV without RPBE)", "signs": "agree"}, "in_rev-vdW-DF2": {"bonded": "Co to 3 Co and 2 Si; H to 1 Co", "bonds_to_the_slab_Å": {"Co1–Si(s)": [2.2, 2.24], "Co1–Co(s)": [2.51, 2.59, 2.71], "H6–Co(s)": [1.65]}, "own_bonds_Å": {"Co1–P3": 2.05, "F2–P3": 1.58, "P3–F4": 1.59, "P3–F5": 1.6, "Co1–H6": 1.67}, "bader_charge_e": -0.49, "bader_charges_e": {"Co1": -0.12, "F2": -0.8, "P3": 2.3, "F4": -0.79, "F5": -0.81, "H6": -0.27}, "work_function_eV": {"clean": 4.79, "with_it": 5.17}, "d_band_centre_of_the_bonded_atoms_when_clean_eV": -1.15, "largest_move_of_a_slab_atom_Å": 0.18, "wavenumbers_cm-1": "31 36 46 96 143 161 235 243 333 342 349 486 498 777 803 813 1181 1278", "poses_and_their_eV_above_it_on_the_structures_mesh": [["Co to 3 Co and 2 Si; H to 1 Co", 0.0], ["Co to 3 Co and 2 Si; H to 1 Co", 0.05], ["Co to 2 Co and 2 Si; H to 1 Co", 0.17]], "structure_Å": "Co1 0.00 0.00 1.14; F2 2.08 -1.18 3.19; P3 1.22 0.09 2.78; F4 0.59 0.38 4.21; F5 2.40 1.16 2.88; H6 -0.47 -1.56 1.51; Co(s) -1.42 0.27 -0.92; Si(s) 0.76 -0.70 -0.80; Si(s) 0.15 1.99 0.13; Co(s) 2.31 0.85 0.02; Co(s) -0.78 -2.20 0.02"}, "run_times": ["a search for a fragment's poses with the learned potential PET-MAD (102 atoms): 785 s on 16 vCPUs (AMD EPYC).", "relaxations with a learned potential, and not DFT (102 atoms): 23 s on one shared H100.", "rev-vdW-DF2 relaxation of a slab, 6 runs (96 to 102 atoms): 26 to 454 s each on 16 vCPUs (AMD EPYC, Intel Xeon).", "rev-vdW-DF2 single point on a slab, with a search for lower electronic states, 3 runs (96 to 102 atoms): 18 to 1,945 s each on 16 vCPUs (AMD EPYC, Intel Xeon).", "r²SCAN+rVV10 single point on a slab, with a search for lower electronic states, 2 runs (96 to 102 atoms): 166 to 173 s each on 16 vCPUs (AMD EPYC).", "optB88-vdW single point on a slab, with a search for lower electronic states, 2 runs (96 to 102 atoms): 42 to 58 s each on 16 vCPUs (AMD EPYC).", "RPBE single point on a slab, with a search for lower electronic states, 2 runs (96 to 102 atoms): 36 to 39 s each on 16 vCPUs (AMD EPYC, Intel Xeon).", "rev-vdW-DF2 force constants of an adsorbate by finite differences in the DFT code (102 atoms): 610 s on 16 vCPUs (AMD EPYC)."]}